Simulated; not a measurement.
{"formula": "C6H2Br2Cl3NO", "space_group": "P2_1/c", "property": "orbital make-up of the electronic states", "method": {"name": "r²SCAN+rVV10, with Löwdin's projections of the states", "program": "our DFT code", "known_error": "In our tests on 61 crystals, our DFT code and VASP agreed within 0.05 eV on a centre and 1 point on a share nine times in ten, but another choice of orbitals often changes a share by 10 to 60% of itself, and typically moves a centre by 0.1 eV, or by 0.3 for an early metal's d and 0.7 for a metal's p."}, "notes": ["Our DFT code projects the states on free atoms' orbitals, made orthogonal by Löwdin's method, and our own script averages over energy, so counts and shares are approximate.", "A shell's centre is the mean energy of the middle 80% of its filled states, over all its element's atoms, and its marks are the means around their 10% and 90% points. Its count includes its share of the bonds, so a formally empty shell has one too.", "Energies are from the valence-band top, and states are counted down to −12 eV. A shell may have gaps between its marks, so its centre is a mean and needn't be a level. Weight in a distant band can pull a mark far out, and the centre too.", "The shares of the highest filled and the lowest empty state are means over any states that are degenerate with them. Those within 0.3 eV can differ, since a flatter band nearby can outweigh that state.", "The rest of the states lies in shells that aren't named, such as most elements' outer s, or in no orbital, as between the atoms.", "These states are calculated without spin–orbit coupling, which would split Br 4p.", "The remaining notes are on the crystal's structure and ground state.", "In a crystal of molecules, the gap in r²SCAN+rVV10 was typically 35 to 45% narrower than by G₀W₀ in our tests."], "caution": "Some of these results are doubtful; see the notes after them.", "structure": {"cell": {"a": 9.908, "b": 16.267, "c": 6.47, "beta": 102.96}, "sites": [["C", "4e", 0.0969, 0.0749, 0.2388], ["C", "4e", 0.1012, 0.1422, 0.0682], ["C", "4e", 0.2036, 0.0138, 0.2795], ["C", "4e", 0.3139, 0.592, 0.9586], ["C", "4e", 0.3213, -0.0008, 0.1996], ["C", "4e", 0.3899, 0.5673, 0.8119], ["H", "4e", 0.1257, 0.5491, 0.0186], ["H", "4e", 0.3543, 0.0332, 0.077], ["O", "4e", 0.005, 0.0785, 0.3369], ["N", "4e", 0.2028, 0.5429, 0.9381], ["Br", "4e", 0.3519, 0.6758, 0.1567], ["Br", "4e", 0.4449, 0.1143, 0.7225], ["Cl", "4e", 0.0499, 0.7024, 0.4753], ["Cl", "4e", 0.1143, 0.0973, 0.8221], ["Cl", "4e", 0.2503, 0.204, 0.1686]], "relaxed_in": "r²SCAN+rVV10", "starting_structure": "a measured one from the Crystallography Open Database"}, "values": {"filled_shells": {"C 2p": {"electrons_per_atom": 2.4, "centre_eV": -5.39, "lower_mark_eV": -9.4, "upper_mark_eV": -0.8}, "H 1s": {"electrons_per_atom": 0.6, "centre_eV": -7.43, "lower_mark_eV": -10.5, "upper_mark_eV": -5.0}, "O 2p": {"electrons_per_atom": 4.6, "centre_eV": -3.94, "lower_mark_eV": -7.4, "upper_mark_eV": -1.0}, "N 2p": {"electrons_per_atom": 3.5, "centre_eV": -6.28, "lower_mark_eV": -10.0, "upper_mark_eV": -1.4}, "Br 4p": {"electrons_per_atom": 5.0, "centre_eV": -2.76, "lower_mark_eV": -5.9, "upper_mark_eV": -1.0}, "Cl 3p": {"electrons_per_atom": 5.0, "centre_eV": -3.16, "lower_mark_eV": -6.9, "upper_mark_eV": -1.6}}, "shares_within_0.3_eV_of_the_valence_band_top_percent": {"C 2p": 57, "Br 4p": 29, "O 2p": 9, "Cl 3p": 3, "N 2p": 1, "the rest": 1}, "shares_within_0.3_eV_of_the_conduction_band_bottom_percent": {"C 2p": 57, "O 2p": 19, "Cl 3p": 8, "N 2p": 7, "Br 4p": 2, "the rest": 6}, "shares_of_the_highest_filled_state_percent": {"C 2p": 57, "Br 4p": 30, "O 2p": 10, "Cl 3p": 2, "N 2p": 1, "the rest": 1}, "shares_of_the_lowest_empty_state_percent": {"C 2p": 58, "O 2p": 19, "Cl 3p": 8, "N 2p": 7, "Br 4p": 2, "the rest": 6}}, "ground_state": {"method": "r²SCAN+rVV10", "program": "our DFT code", "energy_above_hull_meV_per_atom": 228, "magnetic_order": "none"}, "notes_on_the_results": {"notes": ["What a shell has below the lowest energy that is counted, as in the 2s bands of N, O and F, is left out, so its count can be short. That limit may run through a band here, so the marks and centres of H 1s may depend on it."]}, "run_times": {"this_property": ["Our DFT code, r²SCAN+rVV10 single point with density of states (60 atoms, 36 k-points, 216-point k-mesh for the density of states): 3.8 min on 16 vCPUs (Intel Xeon)."]}}